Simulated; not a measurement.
{"material": "amorphous In₄₃Ga₄₀Zn₁₇ oxide", "nominal_atomic_percent": {"Ga": 16.56, "In": 17.81, "O": 58.59, "Zn": 7.04}, "how_its_cells_were_made": "The learned potential PET-MAD-S 1.6 cooled 6 melts of about 99 atoms (starting temperature 3000 to 3500 K) at 67 to 76 K/ps, with its pressure corrected to DFT's, to 45% of their starting temperature, and then to 300 K in a few ps. VASP, in r²SCAN+rVV10 without spin, then relaxed each glass's atoms and volume at 0 K. Springs kept the hot anions from pairing. So fast a quench leaves more disorder than a real glass has, and the composition may really crystallise or unmix.", "cell": "Number 4 of 6. One cell's values scatter about the glass's.", "atoms_in_the_cell": {"Ga": 16, "In": 18, "O": 58, "Zn": 7}, "structure": {"method": "A learned potential's quench, last relaxed in r²SCAN+rVV10 by our DFT code.", "cubic_cell_side_angstrom": 10.995, "positions_angstrom": {"Ga": [[6.55, 8.14, 10.19], [7.96, 5.86, 3.4], [0.68, 2.46, 4.56], [1.82, 10.64, 5.66], [3.17, 2.11, 10.18], [10.07, 8.53, 10.38], [8.61, 1.77, 0.7], [4.54, 6.82, 4.55], [7.78, 0.11, 3.29], [9.02, 2.96, 3.29], [5.33, 5.91, 1.56], [1.36, 7.89, 4.38], [2.46, 4.77, 1.09], [5.3, 9.09, 2.24], [4.19, 10.35, 10.91], [9.59, 0.45, 9.1]], "In": [[2.89, 0.81, 2.56], [7.21, 7.0, 6.85], [8.75, 1.75, 6.28], [8.26, 4.26, 8.29], [0.76, 2.66, 7.58], [10.82, 6.73, 2.09], [5.08, 3.71, 7.53], [5.22, 0.5, 4.92], [3.4, 3.21, 4.72], [6.31, 1.52, 9.55], [5.85, 2.95, 2.11], [9.47, 8.56, 5.09], [4.16, 8.58, 7.22], [7.04, 10.11, 7.36], [2.47, 5.8, 6.54], [1.75, 9.14, 1.28], [10.77, 3.75, 10.88], [10.25, 5.29, 5.71]], "O": [[0.31, 7.25, 9.89], [7.12, 2.52, 7.83], [1.77, 7.54, 2.6], [10.71, 6.96, 4.24], [4.14, 4.5, 1.83], [7.37, 0.43, 5.54], [6.1, 8.37, 8.43], [4.11, 5.1, 5.14], [1.07, 10.97, 1.98], [9.6, 3.04, 1.59], [4.69, 2.9, 9.46], [2.98, 4.1, 7.64], [6.21, 6.5, 0.09], [8.58, 0.16, 1.52], [2.03, 3.32, 10.95], [6.44, 5.21, 7.67], [10.7, 10.09, 9.63], [7.95, 7.0, 4.79], [5.05, 7.32, 2.81], [2.12, 1.36, 8.82], [0.6, 9.42, 5.05], [9.98, 1.86, 4.41], [9.01, 4.53, 4.18], [7.79, 0.03, 9.09], [9.15, 9.98, 3.71], [5.48, 7.66, 5.85], [8.49, 8.77, 6.87], [2.61, 9.39, 10.33], [6.11, 10.29, 3.33], [3.21, 10.82, 4.46], [7.44, 2.0, 3.26], [6.86, 2.3, 0.4], [3.68, 9.83, 1.81], [4.78, 0.08, 9.3], [5.1, 10.41, 6.71], [4.42, 2.12, 6.26], [3.77, 1.1, 0.61], [9.71, 1.91, 10.21], [4.62, 1.97, 3.43], [1.98, 2.61, 3.28], [1.47, 1.45, 5.92], [9.72, 3.49, 6.87], [2.96, 5.99, 10.78], [8.38, 7.89, 10.24], [3.19, 7.04, 8.12], [10.27, 0.95, 7.5], [2.49, 10.06, 7.31], [0.67, 4.99, 1.43], [8.8, 6.47, 1.9], [5.73, 9.3, 0.4], [0.58, 6.52, 6.75], [9.0, 4.72, 10.16], [9.04, 6.02, 7.4], [1.11, 4.05, 5.47], [6.58, 4.91, 2.58], [0.54, 4.31, 8.92], [10.65, 8.67, 1.16], [2.92, 7.52, 5.23]], "Zn": [[10.26, 10.42, 2.2], [1.49, 10.42, 8.96], [10.69, 6.17, 8.46], [8.15, 6.06, 0.15], [2.48, 4.78, 9.36], [3.76, 0.69, 7.65], [2.25, 7.48, 9.73]]}}, "density": {"method": "The volume that VASP's r²SCAN+rVV10 gave after the learned potential's quench.", "known_error": "It was 4% from the measured density (root mean square) in 45 oxide glasses and dense films.", "g_per_cm3": 5.71}, "thermal_conductivity": {"method": "Calculated by the harmonic theory of Allen and Feldman, in r²SCAN+rVV10 without spin, by our plane-wave PAW DFT code. That relaxed the cell's atoms again at its volume, to 0.003 eV/Å, and found its force constants by perturbation theory, at 500 eV and Γ. They were interpolated to 4×4×4 wavevectors, with the long-ranged forces of the Born charges. A mode's diffusivity sums its couplings to the others by the heat flux, and we gave that sum's delta function a Gaussian's standard deviation of 1 meV, which is four spacings of the lower half of the modes. The modes have Bose–Einstein statistics, and the structure is frozen at every temperature. Anharmonicity, the long free paths of sound waves, any electrons' heat and a film's interfaces are left out.", "known_error": "It usually reads low, and it failed its check on films. For about 55 bulk oxide glasses at room temperature, it gave a median 0.8 of the measured value, and 0.65 to 1.1 for eight in ten. About a quarter of those were measured as diffusivities, which we multiplied by our own heat capacities. For 19 oxide and nitride films the median was 0.8 too, but that range was 0.5 to 1.6, and it predicted the changes between one laboratory's films no better than assuming none. In–Zn and In–Ga–Zn oxides read 0.45 to 0.75, and no oxide of Hf or Zr could be checked. Other temperatures are nearly unchecked, and the cold values can be much lower still, as Si₃N₄'s was at 100 K.", "at_300_k_w_per_m_k": 0.679, "along_x_y_and_z_at_300_k_w_per_m_k": [0.71, 0.668, 0.657], "by_temperature_w_per_m_k": {"100 K": 0.404, "150 K": 0.517, "200 K": 0.591, "250 K": 0.643, "300 K": 0.679, "400 K": 0.723, "500 K": 0.747, "600 K": 0.761}}, "dielectric_response": {"method": "Perturbation theory in r²SCAN+rVV10 by our DFT code, on a shifted 2×2×2 mesh, with the ions' part from the harmonic modes at Γ. One soft mode can dominate that part in a cell.", "known_error": "These weren't themselves checked against measurements. In 356 oxide cells both constants were a median 2% above those of a method in VASP, whose static constant erred by about 25% against measured oxides. That one was 1.6 to 1.8 times too high for five of nine films with much La or Zr, and only 0.4 to 0.6 of the four highest measured constants, those of Nb₂O₅, SrTa₂O₆, LaLuO₃ and a bismuth borate.", "electronic_dielectric_constant": 3.89, "static_dielectric_constant": 11.3, "mean_born_charges_e": {"Ga": 2.84, "In": 3.17, "O": -2.02, "Zn": 2.08}}, "run_times": ["r²SCAN+rVV10 relaxation, perturbation theory with a field and Allen–Feldman sums in our DFT code (99 atoms): 719 s on 16 vCPUs (AMD EPYC)."]}